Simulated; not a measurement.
{"fragment": "RuF", "formula": "RuF", "face": "Ru(0001)", "about": "Part of a network of reactions for the thermal atomic layer deposition of Ru on itself. The slab was cut from the crystal at rev-vdW-DF2's lattice (a = 2.711, c = 4.276 Å), and is 6.4 Å thick, with its lowest 50% of atoms held. In rev-vdW-DF2's tests of this slab with Cl, CO and an adatom, a finer k-mesh than the energies' moved an energy of adsorption by up to 0.01 eV (0.5%), a wider cell (where the site was the same) by 0.01 eV (0.6%), and more held layers by 0.07 eV (3.3%), where the percentages are of those energies' mean size.", "method": "Plane-wave PAW DFT. rev-vdW-DF2 made the structures and vibrations, from starts that learned potentials proposed, and r²SCAN+rVV10, optB88-vdW and RPBE are single points on those structures. optB88-vdW is close kin to rev-vdW-DF2, so their agreement shows little, and RPBE has no dispersion, so it binds large fragments too weakly. A star marks what is adsorbed. Each fragment is alone in its cell on a clean face, where a film that grows is crowded and rough. Energies are electronic, with no zero-point energy unless they say so. The slab is Ru64, with its lowest 32 atoms held, in a cell of 1.02 nm² by 22.5 Å, with a dipole correction. Its k-mesh is 2×2 shifted for structures and 3×3 shifted for energies, which are extrapolated from a Gaussian smearing of 0.2 eV. Each energy had a search for lower electronic states. rev-vdW-DF2's also tested for a magnet, and the other methods have spin only where it found one. Free molecules and solids were relaxed in rev-vdW-DF2 too, in cells and meshes of their own, and each method has one cutoff for them and the slab. Atoms count as bonded within 1.22 times the sum of their covalent radii plus 0.1 Å, and hollows of different stacking aren't told apart. Wavenumbers are with the slab held still, so by the reduced mass the stretch of a bond to one of its atoms is too low, by up to about half where that atom is much the lighter.", "search": "The learned potential PET-MAD relaxed 40 starts, which were made by docking it at random sites. It then tried 16 changes to the lowest. Another learned potential relaxed 48 more starts. DFT relaxed 3 of the proposed structures.", "known_errors": ["Against 9 binding energies of H, O and small molecules on Ru, Rh and Ir, derived from measurements, the mean absolute error was 0.33 eV (29% of the mean size) in rev-vdW-DF2, 0.49 (43%) in r²SCAN+rVV10, 0.33 (29%) in optB88-vdW and 0.29 (25%) in RPBE. In rev-vdW-DF2, all of them were too strong. RPBE's error is mostly that of NH₃ and two alkanes, which it binds too weakly or not at all. In rev-vdW-DF2, 7 differences between them of over 0.2 eV (0.61 on average) were 25% off, and 100% had the right sign. So rev-vdW-DF2 missed our pass mark (0.2 eV and 25%, with differences under 50% off and 85% right in sign). Trends between faces are barely tested. No measured case had a halogen, a precursor or a large ligand, or was on Mo or a compound.", "In all 26 whole reactions that were checked against tabulated enthalpies (of metal halides, carbonyls and RuO₄), all four methods put the way from the gaseous precursor to the film too far uphill, by a mean 1.6 to 1.9 eV a molecule (47% to 57% of the mean size). Their spread doesn't show this error, and how it's shared among the steps is unknown.", "A random 75 early fragments were searched again, about three times as hard and from another seed. In rev-vdW-DF2 that found a state over 0.1 eV lower (3% of a mean formation energy) in 6 of them, by at most 0.8 eV. The larger ones among them had had about 50 to 65 starts on PET-MAD, where later ones have 112."], "formation_energy_eV": {"reaction": "Ru(solid) + HF(g) → RuF* + 0.5 H2(g)", "rev-vdW-DF2": 0.25, "r²SCAN+rVV10": 0.18, "optB88-vdW": 0.12, "RPBE": 0.26, "range": "0.14 eV, 69% of their mean size (0.13 eV without RPBE)", "signs": "agree"}, "in_rev-vdW-DF2": {"bonded": "Ru to 3 Ru", "bonds_to_the_slab_Å": {"Ru1–Ru(s)": [2.39, 2.39, 2.39]}, "own_bonds_Å": {"Ru1–F2": 1.87}, "bader_charge_e": -0.16, "bader_charges_e": {"Ru1": 0.41, "F2": -0.57}, "work_function_eV": {"clean": 5.3, "with_it": 5.85}, "d_band_centre_of_the_bonded_atoms_when_clean_eV": -1.46, "largest_move_of_a_slab_atom_Å": 0.13, "wavenumbers_cm-1": "66 66 144 149 198 618", "poses_and_their_eV_above_it_on_the_structures_mesh": [["Ru to 3 Ru", 0.0], ["Ru to 3 Ru", 0.53]], "structure_Å": "Ru1 0.00 0.00 1.75; F2 0.01 -0.01 3.62; Ru(s) -1.45 -0.84 0.05; Ru(s) 1.45 -0.84 0.05; Ru(s) 0.01 1.68 0.05"}, "run_times": ["a search for a fragment's poses with the learned potential PET-MAD (66 atoms): 97 s on 16 vCPUs (AMD EPYC).", "relaxations with a learned potential, and not DFT (66 atoms): 5 s on one shared H100.", "rev-vdW-DF2 relaxation of a slab, 4 runs (64 to 66 atoms): 29 to 99 s each on 16 vCPUs (AMD EPYC).", "rev-vdW-DF2 single point on a slab, with a search for lower electronic states, 3 runs (64 to 66 atoms): 16 to 310 s each on 16 vCPUs (AMD EPYC).", "r²SCAN+rVV10 single point on a slab, with a search for lower electronic states, 2 runs (64 to 66 atoms): 130 to 172 s each on 16 vCPUs (AMD EPYC).", "optB88-vdW single point on a slab, with a search for lower electronic states, 2 runs (64 to 66 atoms): 32 to 66 s each on 16 vCPUs (AMD EPYC).", "RPBE single point on a slab, with a search for lower electronic states, 2 runs (64 to 66 atoms): 24 to 41 s each on 16 vCPUs (AMD EPYC).", "rev-vdW-DF2 force constants of an adsorbate by finite differences in the DFT code (66 atoms): 117 s on 16 vCPUs (AMD EPYC)."]}